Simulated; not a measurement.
{"series": "Scattering at RuAl(110), with adsorbed oxygen", "what_changes": "its amount", "about": "These values are gathered from the members' own records, and the series may have further members that aren't given here. A pair of members is compared in the methods that have both. The methods disagree on it if two put it in opposite orders, each by more than any stated margin, and it's otherwise too close to tell if one is within that margin. Signs are counted likewise. A percentage is null where the mean size is within the margin. Agreement between methods doesn't show that they're right.", "quantities": [{"quantity": "drift_lost", "methods_and_checks": ["Plane-wave PAW DFT in the DFT code gave the probabilities with which the face reflects each Bloch state at the Fermi level of a half-infinite crystal into each other one. Boltzmann's equation then gave what that costs a current along the face, with the crystal's own band velocities and one mean free path for all states. Nothing is fitted. Structures were relaxed in r²SCAN (with rVV10 under a sheet), in cells about 1 nm wide, but for steps and ordered layers. A learned potential first relaxed any defects and roughness, and annealed or melted any cover that was laid at random, which may have ordered. All methods share those structures. Faces and their endings were chosen by their geometry, and not by their energies. drift_lost is 0 for a face that keeps every electron's velocity along it, and 1 for a diffuse one, and it passes 1 where electrons are turned back. One minus it is the specularity that gives a thick film the same resistivity under Fuchs' boundary condition on this crystal's own Fermi surface. That isn't the one that the free-electron formula would fit, nor the share that keeps its wavevector. The added resistivity times the thickness is for one such face on a film that is much thicker than the mean free path, and doesn't depend on that path. Both are means over the current's directions in the face, unless one is named. A point defect's cross-section is the rise in drift_lost over the flat bare face's, times the area for each defect. The atoms are frozen. Left out are roughness on scales beyond the cell, any conduction by surface states or by a covering layer itself, collisions while an electron lingers at the face, and a thin film's own quantised bands. This method missed its lab check. The main method differed from 14 measured rises in resistivity of thin single-crystal films, of 6 elemental metals, by a factor of 1.8 on average (all too low), with a guessed roughness or cover and the other face diffuse. In the one magnet it was over fourfold too low. It differed from 12 measured effects of covering or roughening a face by a factor of 2.0 on average, and on differences between one metal's covers did hardly better than predicting none. Nearly all of those measurements are from one laboratory. No compound has a firm check. Earlier calculations of scattering at faces missed too. For adsorbates in eight small cells, a cutoff of 570 eV, a thicker slab and a denser self-consistent mesh each moved drift_lost by at most 1.5%, four times the summed k-points by at most 3% (but one bare face's by 7%), and a deeper and finer relaxation by at most 6%. Cells 1.5 times as wide moved it by at most 3% for four rough faces and by +13% for an oxidised one, and raised four lone adsorbates' cross-sections by 0 to 23%. A smearing of 0.2 eV can itself change a face's reflections. Quantum wave packets, in tight-binding models fitted to DFT, were run on wide unrelaxed films 4 to 10 nm thick, with a lifetime of 15 fs. Their rise over the bulk's resistivity was the following multiple of this model's for the same finite film: 1.07 to 1.4 for rough Cu(111) and Cu(100), 1.4 to 1.6 for rough Rh(111), 1.6 to 2.4 for rough Mo(100), 0.8 to 0.9 for flat Cu(111), 1.2 to 1.3 for flat Rh(111), and 1.6 to 1.9 for flat Mo(100). On flat Cu(100) they gave a rise of 2 to 4%, where this model gives under 0.5%."], "members": [{"member": "flat and bare", "r²SCAN": 0.411, "PBEsol": 0.419, "LAK": 0.408}, {"member": "one adsorbed O in the cell", "note": "It has one in each 101 Å².", "r²SCAN": 0.59, "PBEsol": 0.602, "LAK": 0.587}, {"member": "about 4 O atoms on each nm², laid at random and annealed", "note": "Its two samples' drift_lost differs by 0.06.", "r²SCAN": 0.746, "PBEsol": 0.755, "LAK": 0.754}, {"member": "about 8 O atoms on each nm², laid at random and annealed", "note": "Its two samples' drift_lost differs by 0.08.", "r²SCAN": 0.751, "PBEsol": 0.762, "LAK": 0.756}, {"member": "about 16 O atoms on each nm², laid at random and annealed", "note": "Its two samples' drift_lost differs by 0.06.", "r²SCAN": 0.668, "PBEsol": 0.674, "LAK": 0.676}], "agreement": {"margin": 0.02, "all methods": {"on_each_member's_sign": {"agree": 5, "disagree": 0}, "on_each_pair's_order": {"agree": 9, "disagree": 0, "too_close_to_tell": 1}}, "PBEsol against r²SCAN": {"on_each_member's_sign": {"agree": 5, "disagree": 0}, "on_each_pair's_order": {"agree": 9, "disagree": 0, "too_close_to_tell": 1}, "mean_difference": 0.0092, "mean_absolute_difference_as_percent_of_the_mean_size": 1.5, "mean_absolute_difference_in_changes_between_members_as_percent_of_their_mean_size": 1.8}, "LAK against r²SCAN": {"on_each_member's_sign": {"agree": 5, "disagree": 0}, "on_each_pair's_order": {"agree": 9, "disagree": 0, "too_close_to_tell": 1}, "mean_difference": 0.003, "mean_absolute_difference_as_percent_of_the_mean_size": 0.9, "mean_absolute_difference_in_changes_between_members_as_percent_of_their_mean_size": 3.9}}}]}